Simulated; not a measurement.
{"formula": "Y3Co4Ge13", "space_group": "Pm-3n", "property": "Raman spectrum", "method": {"name": "harmonic modes at Γ, from force constants by perturbation theory in r²SCAN", "program": "The DFT code, with our own scripts for the modes and their symmetries", "known_error": "In our tests on 8 metals, half of 23 measured Raman lines were met within 2.1%, but three were 13 to 15% off; none of those crystals had an imaginary mode at Γ."}, "notes": ["Only a few kinds of bond are examined in naming a mode's motion, so it may also stretch others.", "The lines' areas aren't calculated.", "A negative frequency is an imaginary one.", "The k-points can move a metal's low modes far: in our tests a denser mesh raised one by half in one metal, and made a large imaginary one real in another.", "The remaining notes are on the crystal's structure and ground state.", "r²SCAN puts the magnetic metals Cr, Fe and Co too low in energy beside many of their compounds, so one that has been made can seem unstable, most of all where that element is among its competing phases."], "caution": "Some of these results are doubtful; see the notes after them.", "structure": {"cell": {"a": 8.728}, "sites": [["Y", "6c", 0.25, 0, 0.5], ["Co", "8e", 0.25, 0.25, 0.25], ["Ge", "2a", 0, 0, 0], ["Ge", "24k", 0, 0.1532, 0.3025]], "relaxed_in": "r²SCAN", "starting_structure": "a calculated one from the Materials Project"}, "values": {"lines_allowed_by_symmetry": 14, "strongest_line_cm-1": null, "strongest_line_percent_of_area": null, "strongest_line_efficiency_1e-9_per_cm_per_sr": null, "total_efficiency_1e-9_per_cm_per_sr": null, "lines": [{"frequency_cm-1": -45, "symmetry": "Eg", "kinetic_energy_and_motion": "Ge 98%"}, {"frequency_cm-1": 55, "symmetry": "T2g", "kinetic_energy_and_motion": "Ge 98%"}, {"frequency_cm-1": 61, "symmetry": "Eg", "kinetic_energy_and_motion": "Ge 82%, Y 17%"}, {"frequency_cm-1": 100, "symmetry": "T2g", "kinetic_energy_and_motion": "Ge 59%, Y 22%, Co 19%"}, {"frequency_cm-1": 103, "symmetry": "Eg", "kinetic_energy_and_motion": "Y 70%, Ge 29%"}, {"frequency_cm-1": 133, "symmetry": "A1g", "kinetic_energy_and_motion": "Ge 100%"}, {"frequency_cm-1": 134, "symmetry": "T2g", "kinetic_energy_and_motion": "Ge 44%, Y 37%, Co 19%"}, {"frequency_cm-1": 173, "symmetry": "T2g", "kinetic_energy_and_motion": "Ge 77%, Y 21%"}, {"frequency_cm-1": 182, "symmetry": "Eg", "kinetic_energy_and_motion": "Ge 82%, Co 18%"}, {"frequency_cm-1": 201, "symmetry": "A1g", "kinetic_energy_and_motion": "Ge 100%"}, {"frequency_cm-1": 209, "symmetry": "Eg", "kinetic_energy_and_motion": "Ge 88%"}, {"frequency_cm-1": 232, "symmetry": "T2g", "kinetic_energy_and_motion": "Ge 81%, Y 18%; stretches Co–Ge"}, {"frequency_cm-1": 265, "symmetry": "Eg", "kinetic_energy_and_motion": "Co 79%, Ge 21%; stretches Co–Ge"}, {"frequency_cm-1": 273, "symmetry": "T2g", "kinetic_energy_and_motion": "Co 58%, Ge 41%; stretches Co–Ge"}], "optical_modes_by_where_symmetry_allows_them": {"Raman": "2A1g + 6Eg + 6T2g", "infrared": "9T1u", "neither Raman nor infrared": "A1u + 4A2g + 2A2u + 3Eu + 7T1g + 8T2u"}}, "ground_state": {"method": "r²SCAN", "program": "dft", "energy_above_hull_meV_per_atom": 74, "magnetic_order": "none"}, "notes_on_the_results": {"notes": ["In r²SCAN the crystal has no gap, so any laser would be in resonance.", "An imaginary frequency means that in r²SCAN the crystal would distort along that vibration. Moving the atoms along the vibration at 69i cm⁻¹ would lower the space group to P4_2mc, R3c or Ama2, or further, depending on how its components are combined.", "An imaginary mode, T1u at 69i cm⁻¹, isn't Raman-active, and so isn't among the lines.", "Its harmonic spectrum, by frozen waves, has a mode of 86i cm⁻¹ at X, so the crystal may distort at 0 K, and all of this is for the undistorted structure."]}, "run_times": {"this_property": ["r²SCAN DFPT Γ-point phonons with their ground state (40 atoms, 128 k-points): 2.1 h on 32 vCPUs (Intel Xeon)."]}}